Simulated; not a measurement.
{"series": "Films of Ti(0001) between two crystals of Mo(110)", "what_changes": "the film's thickness", "about": "These values are gathered from the members' own records, and the series may have further members that aren't given here. A pair of members is compared in the methods that have both. The methods disagree on it if two put it in opposite orders, each by more than any stated margin, and it's otherwise too close to tell if one is within that margin. Signs are counted likewise. A percentage is null where the mean size is within the margin. Agreement between methods doesn't show that they're right.", "quantities": [{"quantity": "the specific resistance at 300 K, in fΩ m²", "methods_and_checks": ["Landauer transmission at zero bias between perfect leads, by plane-wave DFT, with every method on one structure. The value is 1/G − (1/G₁ + 1/G₂)/2, where G₁ and G₂ are the ballistic conductances of the two leads alone. This method missed its lab check. On sharp joins of 27 pairs of elemental metals, the main method differed from the resistances measured in cold, mostly sputtered multilayers by a factor of 1.8 on average, with 16 too high, and several off by over threefold. A magnet counted by a quarter of the sum of its two spins' resistances. Without the 4 pairs that mix most in those samples the mean factor was 1.6. Where two pairs' measurements differ by over 75%, it ordered them rightly 83% of the time. Through a layer of h-BN it was many orders of magnitude under the one measurement, whose transferred sheet may not have been in clean contact. We found no usable measurement for a conducting liner, a residue or a compound's join."], "members": [{"member": "1 atomic plane of Ti(0001)", "note": "15:14:15 cells of Mo:Ti:Mo, with their closest rows 0° apart and strains of up to 0.9%. The Ti is partly rebuilt, with its atoms 0.6 Å from its crystal's sites on average, and up to 1.0 Å.", "r²SCAN": 0.733, "PBEsol": 0.685, "LAK": 0.79}, {"member": "2 atomic planes of Ti(0001)", "note": "15:14:15 cells of Mo:Ti:Mo, with their closest rows 0° apart and strains of up to 0.9%. The Ti is buckled or distorted, with its atoms 0.5 Å from its crystal's sites on average, and up to 0.7 Å.", "r²SCAN": 1.55, "PBEsol": 1.35, "LAK": 1.74}, {"member": "4 atomic planes of Ti(0001)", "note": "15:14:15 cells of Mo:Ti:Mo, with their closest rows 0° apart and strains of up to 0.9%.", "r²SCAN": 2.58, "PBEsol": 2.24, "LAK": 2.96}, {"member": "7 atomic planes of Ti(0001)", "note": "15:14:15 cells of Mo:Ti:Mo, with their closest rows 0° apart and strains of up to 0.9%.", "r²SCAN": 3.77, "PBEsol": 3.51, "LAK": 4.15}], "agreement": {"margin": 0.02, "all methods": {"on_each_member's_sign": {"agree": 4, "disagree": 0}, "on_each_pair's_order": {"agree": 6, "disagree": 0}}, "PBEsol against r²SCAN": {"on_each_member's_sign": {"agree": 4, "disagree": 0}, "on_each_pair's_order": {"agree": 6, "disagree": 0}, "mean_difference": -0.212, "mean_absolute_difference_as_percent_of_the_mean_size": 9.8, "mean_absolute_difference_in_changes_between_members_as_percent_of_their_mean_size": 9.2}, "LAK against r²SCAN": {"on_each_member's_sign": {"agree": 4, "disagree": 0}, "on_each_pair's_order": {"agree": 6, "disagree": 0}, "mean_difference": 0.252, "mean_absolute_difference_as_percent_of_the_mean_size": 11.7, "mean_absolute_difference_in_changes_between_members_as_percent_of_their_mean_size": 11.4}}}, {"quantity": "the work of adhesion (the least, where several interfaces were parted), in J/m²", "methods_and_checks": ["Plane-wave DFT, at 0 K, with the other methods as single points. Works of adhesion missed our lab check, on 12 similar pairs, nearly all with Cu. Clean cells at 0 K differed from the measurements, most of which were made hot, by 99% of their size on average (10 too high)."], "members": [{"member": "1 atomic plane of Ti(0001)", "note": "15:14:15 cells of Mo:Ti:Mo, with their closest rows 0° apart and strains of up to 0.9%. The Ti is partly rebuilt, with its atoms 0.6 Å from its crystal's sites on average, and up to 1.0 Å.", "r²SCAN": 5.13, "PBEsol": 5.38, "RPBE": 4.53}, {"member": "2 atomic planes of Ti(0001)", "note": "15:14:15 cells of Mo:Ti:Mo, with their closest rows 0° apart and strains of up to 0.9%. The Ti is buckled or distorted, with its atoms 0.5 Å from its crystal's sites on average, and up to 0.7 Å.", "r²SCAN": 4.85, "PBEsol": 5.17, "RPBE": 4.33}, {"member": "4 atomic planes of Ti(0001)", "note": "15:14:15 cells of Mo:Ti:Mo, with their closest rows 0° apart and strains of up to 0.9%.", "r²SCAN": 4.77, "PBEsol": 5.12, "RPBE": 4.25}, {"member": "7 atomic planes of Ti(0001)", "note": "15:14:15 cells of Mo:Ti:Mo, with their closest rows 0° apart and strains of up to 0.9%.", "r²SCAN": 4.8, "PBEsol": 5.14, "RPBE": 4.27}], "agreement": {"margin": 0.05, "all methods": {"on_each_member's_sign": {"agree": 4, "disagree": 0}, "on_each_pair's_order": {"agree": 3, "disagree": 0, "too_close_to_tell": 3}}, "PBEsol against r²SCAN": {"on_each_member's_sign": {"agree": 4, "disagree": 0}, "on_each_pair's_order": {"agree": 3, "disagree": 0, "too_close_to_tell": 3}, "mean_difference": 0.315, "mean_absolute_difference_as_percent_of_the_mean_size": 6.4, "mean_absolute_difference_in_changes_between_members_as_percent_of_their_mean_size": 28.3}, "RPBE against r²SCAN": {"on_each_member's_sign": {"agree": 4, "disagree": 0}, "on_each_pair's_order": {"agree": 4, "disagree": 0, "too_close_to_tell": 2}, "mean_difference": -0.542, "mean_absolute_difference_as_percent_of_the_mean_size": 11.1, "mean_absolute_difference_in_changes_between_members_as_percent_of_their_mean_size": 22.1}}}]}